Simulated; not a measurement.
{"material": "amorphous SiO₂/largely crystalline HfO₂ with an oxide layer of 75% Al and 25% Ti", "family": "dipole layers between amorphous silica and largely crystalline hafnia", "design": {"dopant": "Al", "codopant": "Ti", "share": 25}, "added_cations_1e14_per_cm2": {"Al": 5.44, "Ti": 1.81}, "method": "Learned potentials made this structure. NEP89 quenched the two films, and PET-MAD relaxed them, and then, with every mass set to 25 u, melted the middle of the stack at 5000 K, held it at 3200 K for 4.5 ps, cooled it to 1400 K in 9 ps and then to 100 K, and relaxed it. r²SCAN at 500 eV (PAW, Γ point, dipole correction) then relaxed it for up to 12 steps, towards 0.12 eV/Å. Atoms tagged 0 stayed where the potentials put them, and those tagged 2 moved as one body. The undoped stacks' and crystalline oxides' values were calculated beforehand in the DFT code, with the same PAW files. A threshold shift is the vacuum step of a blank, which is the same stack with a layer of HfO₂, less this stack's.", "check_against_measurements": "This method missed its check: for six elements, differences between mean shifts were 0.32 V off, where 0.25 was allowed and predicting no change gives 0.44. That supports a large change's direction, and not its size. The other quantities are unchecked. Measured with Al alone, in other stacks: +40 mV for each 10¹⁴/cm² (Suarez-Segovia et al., IEEE Electron Device Letters), and +0.12 V for 0.56 nm of its oxide (Zheng et al., IEEE Transactions on Electron Devices, 2022). Measured with Ti alone, in other stacks: about +0.25 V for 1 nm of its oxide (Maeng et al., Applied Physics Letters 96, 082905, 2010).", "limits": "There is no silicon channel, gate metal or fixed charge, and the layer was put at the interface by hand. The potentials have no explicit long-range electrostatics. PET-MAD's energies favour large dipoles more than r²SCAN's do, so it probably exaggerates differences between layers. The slab's free faces can set its gap. The melt's height is fixed by an assumed volume for each oxide, which the added thickness mostly repeats.", "note": "This is one small glass. Its step scatters from glass to glass by 0.6 to 1.2 V, depending on the layer, so only the mean of many is a prediction. A state's shares are as the DFT code divides it among the atoms, and another division would give other shares.", "zero_of_the_shifts": "The blank only adds HfO₂ to HfO₂, which should shift nothing, yet its vacuum step lies 0.26 ± 0.05 V from that of the stack with no layer, for an unknown cause. So the zero of these shifts is unsure by about that much, and those from the blank were mostly more negative than the measured ones.", "threshold_shift_of_all_cells_V": {"mean": 0.167, "standard_error": 0.069, "cells": 128, "mean_from_the_stack_with_no_layer": 0.431}, "r2SCAN": {"vacuum_step_hafnia_less_silica_eV": -2.438, "slab_gap_eV": 3.22, "highest_filled_state_shares": {"O": 0.94, "Si": 0.0, "Hf": 0.01, "Al": 0.05, "Ti": 0.0}, "lowest_empty_state_shares": {"O": 0.27, "Si": 0.0, "Hf": 0.18, "Al": 0.0, "Ti": 0.55}, "threshold_shift_V": 1.024, "largest_force_left_eV_per_angstrom": 0.095, "dopants": {"Al": {"effective_coordination_number": 4.21, "oxygen_bond_angstrom": 1.798, "share_of_its_oxygens_on_Si": 0.26, "share_of_its_oxygens_on_Hf": 0.68}, "Ti": {"effective_coordination_number": 5.1, "oxygen_bond_angstrom": 1.934, "share_of_its_oxygens_on_Si": 0.18, "share_of_its_oxygens_on_Hf": 0.91}}, "Si_O_Si_bridges": 44, "oxygens_on_one_Si": 8, "O_O_bonds": 0}, "structure_from_the_learned_potentials": {"cell_angstrom": [10.5, 10.5, 29.0], "elements": "O O O O O Si Si O Si Si Si O Si Si O O O Si O Si Si O O Si Si Si O O O O O Si O O O O O O O O Si O O O Si O O O O O O O O Si O O O Si Si O Si Si Si O Si O Si O O O O O Hf O O O Hf O Hf O O O O O O O Hf O O O Hf Hf O O O O Hf O O O O O O Hf Hf O Hf O Hf O O Hf O O Hf Hf O O Hf O Hf O Hf O Hf O Hf O O Hf O Hf O O Hf O O O O O O O Hf Hf O O O Al O O O Al Ti O Ti Al Al Al O O O O Al O O", "tags": "101011000000111100101101001100010011001110100001010111001011010010110110211222221212112212212221212111111112222111222112211211122212121221211211111111111111111111111", "positions_angstrom": [[9.501, 7.715, 10.801], [6.463, 9.793, 5.432], [8.65, 5.98, 12.492], [7.145, 3.904, 5.812], [7.156, 3.935, 12.074], [9.325, 0.799, 9.182], [5.062, 9.721, 6.27], [4.737, 3.018, 6.356], [2.286, 0.317, 6.349], [1.471, 7.931, 7.618], [6.609, 5.971, 8.705], [3.157, 4.156, 8.086], [3.224, 5.603, 11.88], [8.69, 7.553, 12.196], [1.181, 8.149, 9.238], [4.812, 5.219, 11.868], [5.326, 6.929, 8.33], [5.747, 4.28, 6.547], [2.828, 9.941, 13.299], [3.699, 2.698, 7.545], [0.24, 8.74, 10.444], [5.021, 2.754, 11.258], [3.79, 0.089, 5.713], [5.56, 3.864, 12.288], [8.681, 3.822, 6.38], [6.807, 9.943, 8.699], [9.967, 10.06, 9.927], [4.955, 9.29, 12.3], [4.597, 8.189, 6.16], [6.177, 4.528, 8.098], [0.676, 4.201, 8.724], [3.943, 2.073, 10.291], [8.748, 3.639, 8.0], [8.982, 10.395, 5.492], [3.173, 7.152, 12.157], [6.983, 5.831, 10.265], [1.889, 9.407, 7.061], [8.011, 6.479, 7.984], [9.796, 2.16, 9.9], [7.685, 0.732, 9.158], [2.166, 4.189, 9.383], [4.516, 2.015, 8.764], [5.278, 3.544, 13.862], [9.978, 0.842, 7.709], [9.97, 1.032, 6.093], [5.452, 10.163, 7.809], [8.366, 7.775, 5.67], [2.492, 2.805, 10.2], [2.732, 6.909, 7.366], [0.914, 9.105, 11.852], [0.962, 0.732, 5.485], [4.826, 1.061, 13.622], [3.689, 0.672, 11.067], [4.046, 0.15, 12.545], [9.45, 2.54, 5.733], [2.49, 1.681, 7.223], [7.094, 7.891, 12.141], [7.912, 9.303, 6.011], [6.411, 9.211, 11.545], [6.306, 9.084, 9.951], [9.066, 6.73, 6.724], [7.999, 5.074, 11.309], [4.341, 6.862, 7.021], [4.889, 5.607, 6.116], [4.798, 2.264, 14.727], [9.337, 5.275, 6.042], [9.748, 3.638, 9.26], [7.288, 10.475, 11.967], [0.046, 7.358, 7.054], [2.503, 5.367, 10.421], [9.246, 4.566, 10.453], [7.828, 9.237, 7.644], [9.585, 9.407, 22.028], [3.697, 5.915, 19.896], [5.699, 1.995, 16.059], [0.198, 0.657, 21.749], [6.917, 7.656, 23.119], [5.765, 2.407, 23.559], [4.326, 2.405, 22.039], [2.957, 9.398, 23.501], [6.823, 9.041, 19.276], [0.513, 5.907, 23.564], [1.695, 7.419, 17.91], [5.766, 5.91, 23.559], [7.224, 10.129, 14.769], [4.171, 9.566, 19.851], [6.917, 4.157, 23.124], [2.956, 5.902, 23.512], [8.318, 10.352, 17.384], [0.199, 4.155, 21.752], [9.582, 2.407, 22.031], [0.496, 9.091, 17.839], [2.92, 0.655, 21.554], [5.446, 4.155, 21.743], [2.957, 2.397, 23.517], [0.191, 3.81, 14.278], [9.584, 5.907, 22.027], [8.426, 1.994, 15.918], [0.514, 2.404, 23.568], [1.09, 4.453, 18.569], [4.149, 2.415, 19.904], [9.364, 9.429, 19.871], [2.168, 9.602, 16.601], [7.746, 4.473, 19.576], [2.937, 7.595, 16.21], [3.251, 2.456, 15.236], [10.056, 2.078, 14.887], [5.447, 7.653, 21.733], [4.328, 5.903, 22.038], [2.923, 7.643, 21.553], [8.204, 2.411, 23.496], [8.187, 7.554, 19.428], [9.054, 2.421, 19.553], [9.338, 7.844, 17.8], [1.665, 7.652, 23.138], [1.664, 4.152, 23.144], [8.173, 4.157, 21.54], [4.28, 8.09, 17.808], [2.05, 4.147, 14.845], [8.173, 0.661, 21.539], [6.914, 0.658, 23.122], [1.582, 2.352, 19.835], [2.618, 0.639, 19.493], [8.204, 9.408, 23.489], [2.863, 4.124, 19.402], [6.625, 3.399, 18.381], [7.936, 0.34, 19.314], [2.921, 4.145, 21.56], [0.514, 9.405, 23.566], [4.33, 9.403, 22.03], [1.221, 0.771, 14.81], [1.666, 0.653, 23.14], [1.655, 9.337, 19.574], [0.201, 7.658, 21.744], [0.247, 2.719, 18.421], [5.766, 9.407, 23.552], [8.205, 5.911, 23.491], [3.932, 3.806, 17.773], [8.175, 7.655, 21.537], [10.197, 9.184, 15.787], [9.294, 5.792, 19.894], [5.444, 0.657, 21.737], [0.689, 9.51, 13.836], [3.056, 7.784, 19.385], [2.618, 5.688, 15.874], [9.219, 8.618, 13.317], [0.886, 0.709, 18.014], [3.399, 8.238, 13.428], [0.933, 2.632, 16.473], [6.794, 6.114, 19.344], [4.509, 8.116, 14.845], [8.613, 8.72, 16.402], [5.103, 2.474, 18.087], [6.077, 0.849, 18.769], [2.126, 0.967, 16.426], [5.349, 9.587, 18.378], [6.048, 8.798, 15.432], [7.11, 0.768, 16.217], [3.54, 1.068, 17.733], [2.574, 4.666, 13.04], [9.663, 0.67, 13.492], [1.904, 7.967, 14.469], [8.257, 10.196, 13.36], [7.302, 7.745, 15.913], [5.75, 9.975, 16.696]]}, "structure_after_r2SCAN": {"cell_angstrom": [10.5, 10.5, 29.0], "elements": "O O O O O Si Si O Si Si Si O Si Si O O O Si O Si Si O O Si Si Si O O O O O Si O O O O O O O O Si O O O Si O O O O O O O O Si O O O Si Si O Si Si Si O Si O Si O O O O O Hf O O O Hf O Hf O O O O O O O Hf O O O Hf Hf O O O O Hf O O O O O O Hf Hf O Hf O Hf O O Hf O O Hf Hf O O Hf O Hf O Hf O Hf O Hf O O Hf O Hf O O Hf O O O O O O O Hf Hf O O O Al O O O Al Ti O Ti Al Al Al O O O O Al O O", "tags": "101011000000111100101101001100010011001110100001010111001011010010110110211222221212112212212221212111111112222111222112211211122212121221211211111111111111111111111", "positions_angstrom": [[9.473, 7.719, 10.787], [6.463, 9.793, 5.432], [8.63, 5.995, 12.492], [7.145, 3.904, 5.812], [7.152, 3.944, 12.045], [9.312, 0.806, 9.174], [5.062, 9.721, 6.27], [4.737, 3.018, 6.356], [2.286, 0.317, 6.349], [1.471, 7.931, 7.618], [6.609, 5.971, 8.705], [3.157, 4.156, 8.086], [3.223, 5.636, 11.824], [8.665, 7.566, 12.18], [1.169, 8.148, 9.232], [4.804, 5.228, 11.791], [5.326, 6.929, 8.33], [5.747, 4.28, 6.547], [2.81, 9.988, 13.269], [3.699, 2.698, 7.545], [0.216, 8.738, 10.419], [5.024, 2.744, 11.251], [3.79, 0.089, 5.713], [5.554, 3.888, 12.244], [8.681, 3.822, 6.38], [6.807, 9.943, 8.699], [9.931, 10.054, 9.918], [4.927, 9.309, 12.282], [4.597, 8.189, 6.16], [6.177, 4.528, 8.098], [0.676, 4.201, 8.724], [3.937, 2.085, 10.278], [8.748, 3.639, 8.0], [8.982, 10.395, 5.492], [3.188, 7.184, 12.105], [6.99, 5.855, 10.265], [1.889, 9.407, 7.061], [8.011, 6.479, 7.984], [9.792, 2.162, 9.9], [7.672, 0.742, 9.153], [2.163, 4.204, 9.371], [4.516, 2.015, 8.764], [5.265, 3.59, 13.823], [9.978, 0.842, 7.709], [9.97, 1.032, 6.093], [5.452, 10.163, 7.809], [8.366, 7.775, 5.67], [2.5, 2.841, 10.218], [2.732, 6.909, 7.366], [0.901, 9.108, 11.822], [0.962, 0.732, 5.485], [4.816, 1.092, 13.584], [3.671, 0.678, 11.032], [4.033, 0.181, 12.511], [9.45, 2.54, 5.733], [2.49, 1.681, 7.223], [7.068, 7.91, 12.149], [7.912, 9.303, 6.011], [6.383, 9.216, 11.526], [6.299, 9.067, 9.938], [9.066, 6.73, 6.724], [8.003, 5.087, 11.295], [4.341, 6.862, 7.021], [4.889, 5.607, 6.116], [4.77, 2.308, 14.668], [9.337, 5.275, 6.042], [9.748, 3.64, 9.258], [7.249, 10.493, 11.924], [0.046, 7.358, 7.054], [2.487, 5.408, 10.379], [9.255, 4.575, 10.453], [7.828, 9.237, 7.644], [9.515, 9.457, 21.947], [3.643, 5.954, 19.818], [5.665, 2.031, 15.999], [0.128, 0.707, 21.668], [6.847, 7.706, 23.038], [5.695, 2.457, 23.478], [4.256, 2.455, 21.958], [2.887, 9.448, 23.42], [6.771, 9.084, 19.204], [0.443, 5.957, 23.484], [1.664, 7.456, 17.824], [5.696, 5.96, 23.478], [7.205, 10.147, 14.705], [4.127, 9.617, 19.769], [6.848, 4.207, 23.044], [2.886, 5.951, 23.432], [8.274, 10.392, 17.31], [0.129, 4.205, 21.671], [9.512, 2.457, 21.95], [0.471, 9.13, 17.76], [2.85, 0.705, 21.473], [5.376, 4.205, 21.662], [2.887, 2.447, 23.436], [0.161, 3.851, 14.188], [9.514, 5.957, 21.946], [8.389, 2.008, 15.823], [0.444, 2.454, 23.487], [1.045, 4.495, 18.486], [4.108, 2.459, 19.823], [9.301, 9.48, 19.804], [2.142, 9.646, 16.529], [7.705, 4.526, 19.488], [2.908, 7.618, 16.126], [3.22, 2.494, 15.153], [10.018, 2.121, 14.794], [5.377, 7.703, 21.652], [4.258, 5.953, 21.957], [2.853, 7.693, 21.472], [8.134, 2.46, 23.416], [8.135, 7.609, 19.346], [9.026, 2.45, 19.49], [9.302, 7.901, 17.735], [1.596, 7.702, 23.057], [1.594, 4.202, 23.063], [8.103, 4.207, 21.459], [4.251, 8.13, 17.739], [2.011, 4.179, 14.77], [8.103, 0.711, 21.458], [6.844, 0.707, 23.041], [1.546, 2.395, 19.744], [2.576, 0.674, 19.408], [8.134, 9.457, 23.408], [2.815, 4.165, 19.314], [6.6, 3.411, 18.322], [7.895, 0.399, 19.231], [2.851, 4.194, 21.479], [0.444, 9.454, 23.485], [4.26, 9.453, 21.95], [1.177, 0.819, 14.74], [1.596, 0.703, 23.059], [1.617, 9.373, 19.497], [0.131, 7.707, 21.663], [0.211, 2.755, 18.341], [5.696, 9.457, 23.471], [8.135, 5.961, 23.41], [3.894, 3.845, 17.695], [8.105, 7.705, 21.456], [10.173, 9.228, 15.729], [9.246, 5.851, 19.82], [5.374, 0.707, 21.656], [0.67, 9.542, 13.776], [3.016, 7.822, 19.294], [2.582, 5.717, 15.799], [9.198, 8.646, 13.286], [0.85, 0.743, 17.936], [3.391, 8.28, 13.363], [0.901, 2.673, 16.391], [6.749, 6.155, 19.257], [4.487, 8.143, 14.788], [8.584, 8.763, 16.326], [5.065, 2.512, 18.012], [6.031, 0.88, 18.691], [2.087, 1.012, 16.34], [5.307, 9.634, 18.297], [6.023, 8.819, 15.368], [7.069, 0.796, 16.136], [3.502, 1.11, 17.654], [2.58, 4.7, 12.988], [9.64, 0.702, 13.409], [1.887, 8.0, 14.399], [8.237, 10.226, 13.299], [7.273, 7.774, 15.873], [5.718, 10.007, 16.617]]}, "run_times": ["melt and quench of 2 cells with the learned potential PET-MAD, 64 runs (165 atoms): 2,324 to 6,083 s each on 4 vCPUs (AMD EPYC, Intel Xeon).", "r²SCAN relaxation, 128 runs (165 atoms): 109 to 715 s each on 16 vCPUs (AMD EPYC, Intel Xeon).", "HSE06 single point, 4 runs (165 atoms): 461 to 932 s each on 16 vCPUs (AMD EPYC, Intel Xeon)."]}